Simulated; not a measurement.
{"formula": "NaCdVO4", "space_group": "Cmcm", "property": "orbital make-up of the electronic states", "method": {"name": "r²SCAN, with Löwdin's projections of the states", "program": "our DFT code", "known_error": "In our tests on 61 crystals, our DFT code and VASP agreed within 0.05 eV on a centre and 1 point on a share nine times in ten, but another choice of orbitals often changes a share by 10 to 60% of itself, and typically moves a centre by 0.1 eV, or by 0.3 for an early metal's d and 0.7 for a metal's p."}, "notes": ["Our DFT code projects the states on free atoms' orbitals, made orthogonal by Löwdin's method, and our own script averages over energy, so counts and shares are approximate.", "A shell's centre is the mean energy of the middle 80% of its filled states, over all its element's atoms, and its marks are the means around their 10% and 90% points. Its count includes its share of the bonds, so a formally empty shell has one too.", "What a shell has below the lowest energy that is counted, as in the 2s bands of N, O and F, is left out, so its count can be short.", "In our tests against measurement (in arXiv:1505.05245 and arXiv:2007.11150), r²SCAN put the d states of Zn and Cd 1.6 to 3.2 eV too high.", "Energies are from the valence-band top, and states are counted down to −12 eV, or −17 for Cd 4d. A shell may have gaps between its marks, so its centre is a mean and needn't be a level. Weight in a distant band can pull a mark far out, and the centre too.", "The shares of the highest filled and the lowest empty state are means over any states that are degenerate with them. Those within 0.3 eV can differ, since a flatter band nearby can outweigh that state.", "The rest of the states lies in shells that aren't named, such as most elements' outer s, or in no orbital, as between the atoms. Most metals' empty p shells aren't projected on, so their neighbours' counts and shares take in part of that weight.", "The remaining notes are on the crystal's structure and ground state.", "In a chromate or an alkali metal's vanadate, the gap in r²SCAN can be too wide, as four were by 15 to 23% in our tests."], "caution": "The crystal's structure or ground state is in some doubt; see the notes after the results.", "structure": {"cell": {"a": 5.828, "b": 9.129, "c": 7.034}, "sites": [["Na", "4c", 0, 0.3174, 0.25], ["Cd", "4a", 0, 0, 0], ["V", "4c", 0, 0.6498, 0.25], ["O", "8f", 0, 0.2423, 0.5562], ["O", "8g", 0.242, 0.5373, 0.25]], "relaxed_in": "r²SCAN", "starting_structure": "a calculated one from the Materials Project"}, "values": {"filled_shells": {"Cd 4d": {"electrons_per_atom": 9.9, "centre_eV": -6.18, "lower_mark_eV": -6.5, "upper_mark_eV": -4.5}, "V 3d": {"electrons_per_atom": 3.0, "centre_eV": -3.07, "lower_mark_eV": -4.3, "upper_mark_eV": -1.9}, "O 2p": {"electrons_per_atom": 5.0, "centre_eV": -2.11, "lower_mark_eV": -4.2, "upper_mark_eV": -0.6}}, "shares_within_0.3_eV_of_the_valence_band_top_percent": {"O 2p": 90, "Cd 4d": 7, "V 3d": 1, "the rest": 1}, "shares_within_0.3_eV_of_the_conduction_band_bottom_percent": {"V 3d": 64, "O 2p": 20, "the rest": 16}, "shares_of_the_highest_filled_state_percent": {"O 2p": 93, "Cd 4d": 6, "the rest": 1}, "shares_of_the_lowest_empty_state_percent": {"V 3d": 60, "O 2p": 12, "the rest": 28}}, "ground_state": {"method": "r²SCAN", "program": "our DFT code", "energy_above_hull_meV_per_atom": 0, "magnetic_order": "none"}, "notes_on_the_results": {"notes": ["The remaining notes are on the crystal's structure and ground state.", "Learned potentials relaxed some other structures of this formula and put them higher, and DFT didn't calculate them, so one may still be lower."]}, "run_times": {"this_property": ["Our DFT code, r²SCAN single point with density of states (14 atoms, 100 k-points, 968-point k-mesh for the density of states): 15 s on 16 vCPUs (AMD EPYC)."]}}